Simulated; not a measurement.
{"formula": "Hf4N3", "space_group": "C2/m", "property": "optical response and colour of a metal", "method": {"name": "r²SCAN", "program": "dft", "known_error": "In our tests on 21 metals, its reflectance near 633 nm missed the measured one by 4 percentage points in the median, but by 19 to 28 in copper, TiN and AuAl₂, and in an earlier test by 38 in VN."}, "notes": ["The spectrum is that of independent particles, without local fields or spin–orbit coupling. The free electrons' damping isn't calculated, but taken as 0.1 eV. The transitions between bands are smeared by 0.1 eV, and their lifetimes, which would smooth peaks and dips, are left out.", "A reflectance is a flat surface's at normal incidence, and the colour is that of its mirror reflection in daylight. They and ε are means over polarisations. The film is free-standing and has that mean ε, and the sunlight is AM1.5G. The sphere is far smaller than the wavelength, and a value for a range is a mean over photon energy.", "The lowest plasmon is taken as the first energy at which ε₁ rises through zero with an ε₂ under 2, or under 5 if that zero is sharp. The strongest peak of energy loss can lie far higher. Over 8 eV ε₁ often grazes zero, so the plasmon can be many eV wide, and another zero could have counted. Its energy hasn't been tested against measurement."], "caution": "The crystal's structure or ground state is in some doubt; see the notes after the results.", "values": {"unscreened_plasma_energy_of_free_electrons_eV": 3.91, "least_unscreened_plasma_energy_over_polarisations_eV": 3.47, "polarisation_of_plasmon_and_onset": "in the direction in which the crystal conducts best", "lowest_plasmon_eV": 17.69, "interband_onset_eV": null, "reflectance_percent": {"450 nm": 40, "550 nm": 47, "633 nm": 49, "650 nm": 49}, "permittivity_at_633_nm": {"ε1": 2.3, "ε2": 16}, "interband_ε2": {"0.5 eV": 29, "0.75 eV": 21, "1 eV": 18, "1.25 eV": 17, "1.5 eV": 15, "2 eV": 16, "3 eV": 8.6, "5 eV": 8.2}, "colour_CIELAB": {"L*": 74, "a*": 0, "b*": 7, "C*": 7}, "sunlight_absorbed_by_an_opaque_piece_percent": 51, "daylight_through_a_10_nm_film_percent": 32, "width_of_hyperbolic_range_eV": 0.0, "absorption_of_a_small_sphere_in_water_um2_per_um3": {"400 to 700 nm": 19, "700 to 1350 nm": 6.9}, "mean_interband_ε2_from_800_to_2500_nm": 19}, "structure": {"cell": {"a": 11.876, "b": 3.177, "c": 5.552, "beta": 117.69}, "sites": [["Hf", "4i", 0.1255, 0, 0.4526], ["Hf", "4i", 0.374, 0, 0.034], ["N", "2a", 0, 0, 0], ["N", "4i", 0.2589, 0, 0.2572]], "relaxed_in": "r²SCAN", "starting_structure": "a calculated one from the Alexandria database"}, "ground_state": {"method": "r²SCAN", "program": "dft", "energy_above_hull_meV_per_atom": 63, "magnetic_order": "none"}, "notes_on_the_results": {"notes": ["The free electrons' plasma energy is 3.91 eV (4.4 at 19° from a, 3.8 at 46° from c and 3.5 along b). The plasmon is given for light polarised in the direction in which the crystal conducts best. That polarisation's ε₁ first rises through zero at 1.50 eV, but with an ε₂ of 16 that is too damped to count as a plasmon. The lowest zero that is sharp, or has little loss, is the plasmon at 17.69 eV.", "Up to 8 eV, the mean ε₂ of the transitions between bands has a local peak of 8.2 at 5.0 eV. For light polarised in the direction in which the crystal conducts best, the ε₂ of the transitions between bands is already over 1 at 0.3 eV, the lowest energy that is looked at, so no onset is given. A clear window, in which it stays under 1 just above the plasmon, is looked for only where the plasmon lies under 5 eV.", "At 633 nm, by axis, ε is −4.1 + 17i perpendicular to the bc plane, 5.1 + 14i along c and 6.0 + 18i along b. Depending on the polarisation, the reflectance runs from 43 to 56%, a contrast of 13 points.", "Between 0.5 and 5 eV, a small sphere of it in water absorbs with its most prominent peak at 3.72 eV, where its cross-section for each volume is 34 μm² per μm³ and ε is 0.79 + 4.9i for the polarisation that absorbs most. The sphere's plasmon needs ε₁ near −3.5 and a small ε₂.", "From 0.94 eV to 3.53 eV, ε₁ is negative for one polarisation and positive for another. But to count as hyperbolic it has to be larger in size than ε₂ in both, and no such range is 0.05 eV wide. Within that stretch it comes nearest at 2.16 eV, where ε is −4.0 + 13i nearly perpendicular to the bc plane and 4.9 + 14i at 3° from c.", "The remaining notes are on the crystal's structure and ground state.", "Another structure of this formula, one from the Materials Project in space group R3m, lies 10 meV per atom below the crystal."]}, "run_times": {"this_property": ["r²SCAN single point with independent-particle optics (7 atoms, 648 k-points, 50 empty bands, k·p interpolation between the k-points): 22 min on 16 vCPUs (AMD EPYC)."]}}